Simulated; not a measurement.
{"formula": "C3H6N6O", "space_group": "P2_1/c", "property": "refractive index and optical absorption", "method": {"name": "r²SCAN+rVV10 by independent particles, moved to HSE06's gap, without excitons, local fields, phonons or spin–orbit coupling", "program": "dft", "known_error": "In our tests on three crystals of molecules or rare-gas atoms the refractive index was 6 to 9% too high, partly because their relaxed cells are denser than the measured ones."}, "notes": ["Local fields, which are strong in a molecule or a molecular ion, would lower the index most along its bonds, and can halve the birefringence, though they hardly changed a carbonate's.", "The onsets rest on HSE06's gap, which is too narrow in such crystals, and leave out excitons, which lower a real edge and so take back much of that error, or reverse it. In our two tests, that gap lay 0.3 and 0.4 eV above the measured edge of absorption.", "Coordinates of k are in the reciprocal axes of the conventional cell.", "The remaining notes are on the crystal's structure and ground state.", "In a crystal of molecules, the gap in r²SCAN+rVV10 was typically 35 to 45% narrower than by G₀W₀ in our tests."], "values": {"refractive_index_at_long_wavelengths": 1.7, "electronic_permittivity": 2.9, "refractive_index_at_589_nm": 1.74, "refractive_index_at_589_nm_by_polarisation": {"at 45° from c": 1.6, "along b": 1.74, "at 30° from a": 1.86}, "birefringence_at_long_wavelengths": 0.238, "birefringence_at_589_nm": 0.268, "abbe_number": 27, "onset_of_direct_absorption_at_1_per_μm_eV": 4.45, "onset_above_band_gap_eV": 0.1, "onset_of_direct_absorption_at_10_per_μm_eV": 4.86, "direct_absorption_at_589_nm_per_μm": 0, "efficiency_of_an_ideal_solar_cell_0.5_μm_thick_by_direct_absorption_percent": 0.0}, "structure": {"cell": {"a": 13.531, "b": 5.485, "c": 8.243, "beta": 105.23}, "sites": [["C", "4e", 0.0816, 0.1377, 0.3253], ["C", "4e", 0.2536, 0.061, 0.2994], ["C", "4e", 0.398, 0.7374, 0.9313], ["H", "4e", 0.0507, 0.1443, 0.1893], ["H", "4e", 0.0277, 0.0532, 0.385], ["H", "4e", 0.1005, 0.1792, 0.8752], ["H", "4e", 0.3522, 0.5978, 0.4037], ["H", "4e", 0.4084, 0.6857, 0.0621], ["H", "4e", 0.4716, 0.7634, 0.9035], ["O", "4e", 0.1167, 0.739, 0.5198], ["N", "4e", 0.1745, 0.5093, 0.8649], ["N", "4e", 0.189, 0.7069, 0.9643], ["N", "4e", 0.246, 0.25, 0.1973], ["N", "4e", 0.3374, 0.2372, 0.6606], ["N", "4e", 0.3468, 0.5403, 0.8243], ["N", "4e", 0.3982, 0.0929, 0.2356]], "relaxed_in": "r²SCAN+rVV10", "starting_structure": "a measured one from the Crystallography Open Database"}, "ground_state": {"method": "r²SCAN+rVV10", "program": "dft", "energy_above_hull_meV_per_atom": 424, "magnetic_order": "none"}, "notes_on_the_results": {"notes": ["Every transition is moved up by 1.39 eV, which makes the least direct gap 4.39 eV, as in HSE06. The band gap in HSE06 is 4.35 eV, and without phonons nothing is absorbed between the two.", "The transition across r²SCAN+rVV10's least direct gap, at a point near k = (0, 0.17, 0), is forbidden or nearly so: its Kane energy 2|p|²/m is under 0.01 eV. The first transition at that point whose mean Kane energy is 1 eV or more lies 0.62 eV higher.", "Some polarisation reaches 1 per μm at 4.42 eV, and at 4.93 eV all of them do, a spread of 0.52 eV. The first polarisation lies at 7° from c and the last at 47° from a, 65° apart.", "Up to 11 eV, the mean ε₂, smoothed by 0.1 eV, has peaks of 5.9 at 5.2 eV, 2.3 at 6.6 eV, 2.9 at 8.1 eV and 1.8 at 9.1 eV.", "The remaining notes are on the crystal's structure and ground state.", "Its volume ends 10% smaller than in the measured structure from which it began. The calculation leaves out thermal and zero-point expansion."]}, "run_times": {"this_property": ["HSE06 single point with band energies (64 atoms, 12 k-points, bands at 10 k-points): 2.5 min on 16 vCPUs (Intel Xeon).", "r²SCAN+rVV10 single point with independent-particle optics (64 atoms, 36 k-points, 18-point k-mesh for the optics, 256 bands, k·p interpolation between the k-points): 58 s on 16 vCPUs (Intel Xeon).", "r²SCAN+rVV10 single point with independent-particle optics (64 atoms, 36 k-points, 1 k-point for the optics, 88 empty bands): 31 s on 16 vCPUs (Intel Xeon).", "Together these used 65 vCPU-minutes."]}}